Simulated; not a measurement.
{"formula": "La6PtIn2", "space_group": "P-62m", "property": "magnetic ground state among collinear orders", "method": {"name": "r²SCAN", "program": "dft", "known_error": "On metals with no moment on V to Ni or in an f shell in our tests, it told rightly whether a magnet has a net moment or is an antiferromagnet in 4 of 7, gave moments to 7 of 18 that have no magnetic order, and made weak magnets' moments several times too large. Its competing phases and elements may have used any of our builds. Put on one zero, their energies agreed within 0.13 meV per atom in nine of ten, but about one magnetic run in fifty ended in another state."}, "notes": ["The moments are spins alone, and a site's is that within a sphere whose radius is about 0.4 of its atom's shortest bond.", "A label such as La1 counts that element's sites, in the structure's order.", "The values with spin–orbit coupling rest on a further run, with no atom moved and the spins started along c. All the others leave it out.", "The polarisation is averaged over about 0.1 eV.", "r²SCAN can give a metal moments that are too large, or that the real one lacks, and can choose the wrong order."], "caution": "Some of these results are doubtful; see the notes after them.", "structure": {"cell": {"a": 9.185, "c": 3.994}, "sites": [["La", "3f", 0.403, 0, 0], ["La", "3g", 0.7588, 0, 0.5], ["Pt", "1a", 0, 0, 0], ["In", "2d", "1/3", "2/3", 0.5]], "relaxed_in": "r²SCAN", "starting_structure": "a calculated one from the Alexandria database"}, "values": {"magnetic_order": "ferrimagnetic", "kind_of_order_is_decided_in_this_method": false, "net_moment_μB_per_formula_unit": 0.91, "magnetisation_T": 0.037, "site_moments_μB": {"La1": [0.27, 0.18, -0.19], "La2": [0.14, 0.0], "In": [0.01, -0.04]}, "spin_polarisation_at_fermi_level_percent": 16, "with_spin_orbit": {"sizes_of_spin_moments_μB": {"La": {"from": 0.01, "to": 0.26}}, "net_spin_moment_μB_per_formula_unit": 0.7}, "without_it_on_the_same_k_points": {"sizes_of_spin_moments_μB": {"La": {"from": 0.01, "to": 0.25}}, "net_spin_moment_μB_per_formula_unit": 0.68}, "list_of_orders": [{"order": "the ground state's order (spins opposed in 1/3 of the La1–La1 pairs at 4.85 Å)", "energy_meV_per_magnetic_atom": -0.1}, {"order": "parallel spins (0.2 μB on only 2/3 of the La)", "energy_meV_per_magnetic_atom": 0}, {"order": "parallel spins on La1 with the smaller La1 opposed (0.2 μB on only 2/3 of the La)", "energy_meV_per_magnetic_atom": 2.3}, {"order": "no moments", "energy_meV_per_magnetic_atom": 31}]}, "ground_state": {"method": "r²SCAN", "program": "dft", "energy_above_hull_meV_per_atom": 26}, "notes_on_the_results": {"notes": ["By their coarse meshes of k-points, the list's energies can be several meV off.", "The magnetic order is undecided, since the lowest states are too close to rank with confidence. One of them has opposed spins and no net moment, and the values are for another. Spins are parallel out to 3.99 Å, and opposed in 1/3 of the La1–La1 pairs at 4.84 Å and in none of the La2–La2 pairs at 6.17 Å.", "This is the lowest state found from 14 collinear starts. The list's distances and energies, per magnetic atom, are from rougher runs with fewer k-points, on the structure relaxed from parallel spins. With the two compared states relaxed and with the full k-points, this state lies 2.1 meV per magnetic atom below parallel spins. The atoms that count as magnetic here are 2/3 of the La.", "In its magnetic order, a distortion shifts atoms by up to 0.03 Å, which is averaged out in the structure that is given.", "Its states at the Fermi level have no value with spin–orbit coupling, since the ground state and the further runs with it and without it don't all have the same net moment, which may or may not be the coupling's doing."]}}